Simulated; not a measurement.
{"series": "Dopants on 3.12% of the Zn sites of ZnTe (5.6×10²⁰ cm⁻³)", "what_changes": "the dopant", "about": "These values are gathered from the members' own records, and the series may have further members that aren't given here. A pair of members is compared in the methods that have both. The methods disagree on it if two put it in opposite orders, each by more than any stated margin, and it's otherwise too close to tell if one is within that margin. Signs are counted likewise. A percentage is null where the mean size is within the margin. Agreement between methods doesn't show that they're right.", "quantities": [{"quantity": "free electrons for each dopant, with holes negative", "methods_and_checks": ["Plane-wave PAW calculations in VASP 6.6.1 (our patched build) of ordered supercells with the undoped lattice, on r²SCAN's structures (with rVV10 in a layered host), with no spin–orbit coupling. Our own script unfolds their bands onto the host's."], "members": [{"member": "Li", "r²SCAN": -1.0, "TASK": -1.0, "LAK": -1.0}, {"member": "Na", "r²SCAN": -1.0, "TASK": -1.0, "LAK": -1.0}, {"member": "Al", "HSE06": 1.0, "r²SCAN": 1.0, "TASK": 1.0, "LAK": 1.0}, {"member": "Cu", "note": "In TASK it mixes so much with the band that its mass is rough.", "r²SCAN": -1.0, "TASK": -1.0, "LAK": -1.0}, {"member": "Ga", "note": "In r²SCAN, TASK and LAK it has a moment. In r²SCAN its carriers are neither clearly free nor clearly bound. In r²SCAN, TASK and LAK a band edge isn't well defined.", "TASK": 0.0, "LAK": 0.0}, {"member": "In", "note": "In r²SCAN, TASK and LAK it has a moment. In r²SCAN its carriers are neither clearly free nor clearly bound. In r²SCAN, TASK and LAK a band edge isn't well defined.", "TASK": 0.0, "LAK": 0.0}], "agreement": {"margin": 0.15, "all methods": {"on_each_member's_sign": {"agree": 4, "disagree": 0, "too_close_to_tell": 2}, "on_each_pair's_order": {"agree": 11, "disagree": 0, "too_close_to_tell": 4}}, "LAK against TASK": {"on_each_member's_sign": {"agree": 4, "disagree": 0, "too_close_to_tell": 2}, "on_each_pair's_order": {"agree": 11, "disagree": 0, "too_close_to_tell": 4}, "mean_difference": 0.0, "mean_absolute_difference_as_percent_of_the_mean_size": 0.0, "mean_absolute_difference_in_changes_between_members_as_percent_of_their_mean_size": 0.0}, "r²SCAN against TASK": {"on_each_member's_sign": {"agree": 4, "disagree": 0}, "on_each_pair's_order": {"agree": 3, "disagree": 0, "too_close_to_tell": 3}, "mean_difference": 0.0, "mean_absolute_difference_as_percent_of_the_mean_size": 0.0, "mean_absolute_difference_in_changes_between_members_as_percent_of_their_mean_size": 0.0}}}, {"quantity": "the change in the gap between the host's band edges, at the undoped lattice, in eV", "methods_and_checks": ["Plane-wave PAW calculations in VASP 6.6.1 (our patched build) of ordered supercells with the undoped lattice, on r²SCAN's structures (with rVV10 in a layered host), with no spin–orbit coupling. Our own script unfolds their bands onto the host's. None of these functionals has the carriers' dynamical screening, which narrows a real doped crystal's gap, and only the hybrid has part of their exchange. The gap's narrowing by carriers missed our check: for Si in β-Ga₂O₃ and Zn in GaAs, HSE06 gave only about 12% of that inferred from measurements, and the meta-GGAs about 5%. For 11 isovalent dopants in tetrahedral hosts and In₂O₃, HSE06's change of gap, with the lattice free, always had the measured sign, and a median error of 0.02 eV, or 18% (15 to 34% in the meta-GGAs). It missed our check on the differences between one host's dopants. The array's shape matters. For 147 dopants in two shapes of cell, scaled to one concentration, r²SCAN's change of gap differed by a median of 0.012 eV (28% of it), and for one in ten by over 0.04 eV, or more than its own size. The edges are the host's own, at Γ and at Γ, and each is the mean of any states that the dopant splits, at one k-point of the cell. Its own states, a split-off one or another valley may lie further into the gap."], "members": [{"member": "Li", "r²SCAN": 0.026, "TASK": 0.015, "LAK": 0.015}, {"member": "Na", "r²SCAN": -0.008, "TASK": -0.024, "LAK": -0.021}, {"member": "Al", "HSE06": -0.046, "r²SCAN": -0.019, "TASK": -0.024, "LAK": -0.034}, {"member": "Cu", "note": "In TASK it mixes so much with the band that its mass is rough.", "r²SCAN": -0.102, "TASK": -0.131, "LAK": -0.115}, {"member": "Ga", "note": "In r²SCAN, TASK and LAK it has a moment. In r²SCAN its carriers are neither clearly free nor clearly bound. In r²SCAN, TASK and LAK a band edge isn't well defined."}, {"member": "In", "note": "In r²SCAN, TASK and LAK it has a moment. In r²SCAN its carriers are neither clearly free nor clearly bound. In r²SCAN, TASK and LAK a band edge isn't well defined."}], "agreement": {"margin": 0.01, "all methods": {"on_each_member's_sign": {"agree": 3, "disagree": 0, "too_close_to_tell": 1}, "on_each_pair's_order": {"agree": 5, "disagree": 0, "too_close_to_tell": 1}}, "TASK against r²SCAN": {"on_each_member's_sign": {"agree": 3, "disagree": 0, "too_close_to_tell": 1}, "on_each_pair's_order": {"agree": 5, "disagree": 0, "too_close_to_tell": 1}, "mean_difference": -0.0153, "mean_absolute_difference_as_percent_of_the_mean_size": 39.4, "mean_absolute_difference_in_changes_between_members_as_percent_of_their_mean_size": 19.5}, "LAK against r²SCAN": {"on_each_member's_sign": {"agree": 3, "disagree": 0, "too_close_to_tell": 1}, "on_each_pair's_order": {"agree": 6, "disagree": 0}, "mean_difference": -0.013, "mean_absolute_difference_as_percent_of_the_mean_size": 33.5, "mean_absolute_difference_in_changes_between_members_as_percent_of_their_mean_size": 3.0}}}, {"quantity": "the change in the gap once the lattice is free, in eV", "methods_and_checks": ["Plane-wave PAW calculations in VASP 6.6.1 (our patched build) of ordered supercells with the undoped lattice, on r²SCAN's structures (with rVV10 in a layered host), with no spin–orbit coupling. Our own script unfolds their bands onto the host's. None of these functionals has the carriers' dynamical screening, which narrows a real doped crystal's gap, and only the hybrid has part of their exchange. The gap's narrowing by carriers missed our check: for Si in β-Ga₂O₃ and Zn in GaAs, HSE06 gave only about 12% of that inferred from measurements, and the meta-GGAs about 5%. For 11 isovalent dopants in tetrahedral hosts and In₂O₃, HSE06's change of gap, with the lattice free, always had the measured sign, and a median error of 0.02 eV, or 18% (15 to 34% in the meta-GGAs). It missed our check on the differences between one host's dopants. The array's shape matters. For 147 dopants in two shapes of cell, scaled to one concentration, r²SCAN's change of gap differed by a median of 0.012 eV (28% of it), and for one in ten by over 0.04 eV, or more than its own size. The edges are the host's own, at Γ and at Γ, and each is the mean of any states that the dopant splits, at one k-point of the cell. Its own states, a split-off one or another valley may lie further into the gap. To that is added the undoped host's change of gap, in r²SCAN, under the strain that would free the doped cell."], "members": [{"member": "Li", "r²SCAN": 0.03, "TASK": 0.018, "LAK": 0.019}, {"member": "Na", "r²SCAN": -0.05, "TASK": -0.066, "LAK": -0.063}, {"member": "Al", "HSE06": -0.083, "r²SCAN": -0.055, "TASK": -0.061, "LAK": -0.071}, {"member": "Cu", "note": "In TASK it mixes so much with the band that its mass is rough.", "r²SCAN": -0.076, "TASK": -0.106, "LAK": -0.09}, {"member": "Ga", "note": "In r²SCAN, TASK and LAK it has a moment. In r²SCAN its carriers are neither clearly free nor clearly bound. In r²SCAN, TASK and LAK a band edge isn't well defined."}, {"member": "In", "note": "In r²SCAN, TASK and LAK it has a moment. In r²SCAN its carriers are neither clearly free nor clearly bound. In r²SCAN, TASK and LAK a band edge isn't well defined."}], "agreement": {"margin": 0.01, "all methods": {"on_each_member's_sign": {"agree": 4, "disagree": 0}, "on_each_pair's_order": {"agree": 5, "disagree": 0, "too_close_to_tell": 1}}, "TASK against r²SCAN": {"on_each_member's_sign": {"agree": 4, "disagree": 0}, "on_each_pair's_order": {"agree": 5, "disagree": 0, "too_close_to_tell": 1}, "mean_difference": -0.016, "mean_absolute_difference_as_percent_of_the_mean_size": 30.3, "mean_absolute_difference_in_changes_between_members_as_percent_of_their_mean_size": 23.5}, "LAK against r²SCAN": {"on_each_member's_sign": {"agree": 4, "disagree": 0}, "on_each_pair's_order": {"agree": 5, "disagree": 0, "too_close_to_tell": 1}, "mean_difference": -0.0135, "mean_absolute_difference_as_percent_of_the_mean_size": 25.6, "mean_absolute_difference_in_changes_between_members_as_percent_of_their_mean_size": 5.0}}}, {"quantity": "the Fermi level's depth into the valence band, in eV", "methods_and_checks": ["Plane-wave PAW calculations in VASP 6.6.1 (our patched build) of ordered supercells with the undoped lattice, on r²SCAN's structures (with rVV10 in a layered host), with no spin–orbit coupling. Our own script unfolds their bands onto the host's. The rise of the absorption edge, or of the Fermi level over the valence edge, missed our check: for 10 donors in oxides and GaN, HSE06's was always above the measured one, by a median of 0.24 eV, or 82%, and the meta-GGAs' by 0.23 to 0.29 eV. It had the right order in 39 of the 41 pairs of one lab's samples that differ by over 0.05 eV. Between two shapes of cell, for 120 donors and acceptors in r²SCAN, the dopant's effect on the Fermi level differed by a median of 0.006 eV (2% of its depth), and for one in ten by over 0.04 eV (9%). Its effect on the mass differed by under 4% of the mass for nine in ten."], "members": [{"member": "Li", "r²SCAN": 0.154, "TASK": 0.158, "LAK": 0.155}, {"member": "Na", "r²SCAN": 0.143, "TASK": 0.146, "LAK": 0.145}, {"member": "Cu", "note": "In TASK it mixes so much with the band that its mass is rough.", "r²SCAN": 0.134, "TASK": 0.128, "LAK": 0.133}], "agreement": {"margin": 0.03, "all methods": {"on_each_member's_sign": {"agree": 3, "disagree": 0}, "on_each_pair's_order": {"agree": 0, "disagree": 0, "too_close_to_tell": 3}}, "TASK against r²SCAN": {"on_each_member's_sign": {"agree": 3, "disagree": 0}, "on_each_pair's_order": {"agree": 0, "disagree": 0, "too_close_to_tell": 3}, "mean_difference": 0.000333, "mean_absolute_difference_as_percent_of_the_mean_size": 3.0, "mean_absolute_difference_in_changes_between_members_as_percent_of_their_mean_size": null}, "LAK against r²SCAN": {"on_each_member's_sign": {"agree": 3, "disagree": 0}, "on_each_pair's_order": {"agree": 0, "disagree": 0, "too_close_to_tell": 3}, "mean_difference": 0.000667, "mean_absolute_difference_as_percent_of_the_mean_size": 0.9, "mean_absolute_difference_in_changes_between_members_as_percent_of_their_mean_size": null}}}, {"quantity": "the holes' optical mass, in free electron masses", "methods_and_checks": ["Plane-wave PAW calculations in VASP 6.6.1 (our patched build) of ordered supercells with the undoped lattice, on r²SCAN's structures (with rVV10 in a layered host), with no spin–orbit coupling. Our own script unfolds their bands onto the host's. The masses missed our check against measured plasma energies: for 10 pairs of host and dopant, HSE06's median error was 32%, and the meta-GGAs' 19 to 34%. In HSE06, Mo in In₂O₃ got no mass, and counts as a miss. P in Ge was within 1%, Sn in In₂O₃ about 10% too light, C in GaAs 45% too heavy, and Nb in SrTiO₃ 65% too light. Two labs' masses for Al in ZnO themselves differ by a factor of 1.8. Between two shapes of cell, for 120 donors and acceptors in r²SCAN, the dopant's effect on the Fermi level differed by a median of 0.006 eV (2% of its depth), and for one in ten by over 0.04 eV (9%). Its effect on the mass differed by under 4% of the mass for nine in ten."], "members": [{"member": "Li", "r²SCAN": 0.528, "TASK": 0.526, "LAK": 0.533}, {"member": "Na", "r²SCAN": 0.562, "TASK": 0.562, "LAK": 0.564}, {"member": "Cu", "note": "In TASK it mixes so much with the band that its mass is rough.", "r²SCAN": 0.556, "TASK": 0.576, "LAK": 0.567}], "agreement": {"margin": 0.04, "all methods": {"on_each_member's_sign": {"agree": 3, "disagree": 0}, "on_each_pair's_order": {"agree": 0, "disagree": 0, "too_close_to_tell": 3}}, "TASK against r²SCAN": {"on_each_member's_sign": {"agree": 3, "disagree": 0}, "on_each_pair's_order": {"agree": 0, "disagree": 0, "too_close_to_tell": 3}, "mean_difference": 0.006, "mean_absolute_difference_as_percent_of_the_mean_size": 1.3, "mean_absolute_difference_in_changes_between_members_as_percent_of_their_mean_size": null}, "LAK against r²SCAN": {"on_each_member's_sign": {"agree": 3, "disagree": 0}, "on_each_pair's_order": {"agree": 0, "disagree": 0, "too_close_to_tell": 3}, "mean_difference": 0.006, "mean_absolute_difference_as_percent_of_the_mean_size": 1.1, "mean_absolute_difference_in_changes_between_members_as_percent_of_their_mean_size": null}}}, {"quantity": "the holes' optical mass over that of the undoped host's rigid bands with as many, less one, in %", "methods_and_checks": ["Plane-wave PAW calculations in VASP 6.6.1 (our patched build) of ordered supercells with the undoped lattice, on r²SCAN's structures (with rVV10 in a layered host), with no spin–orbit coupling. Our own script unfolds their bands onto the host's. Between two shapes of cell, for 120 donors and acceptors in r²SCAN, the dopant's effect on the Fermi level differed by a median of 0.006 eV (2% of its depth), and for one in ten by over 0.04 eV (9%). Its effect on the mass differed by under 4% of the mass for nine in ten."], "members": [{"member": "Li", "r²SCAN": 3.0, "TASK": 3.0, "LAK": 3.0}, {"member": "Na", "r²SCAN": 9.0, "TASK": 10.0, "LAK": 9.0}, {"member": "Cu", "note": "In TASK it mixes so much with the band that its mass is rough.", "r²SCAN": 8.0, "TASK": 13.0, "LAK": 9.0}], "agreement": {"margin": 8.0, "all methods": {"on_each_member's_sign": {"agree": 1, "disagree": 0, "too_close_to_tell": 2}, "on_each_pair's_order": {"agree": 0, "disagree": 0, "too_close_to_tell": 3}}, "TASK against r²SCAN": {"on_each_member's_sign": {"agree": 1, "disagree": 0, "too_close_to_tell": 2}, "on_each_pair's_order": {"agree": 0, "disagree": 0, "too_close_to_tell": 3}, "mean_difference": 2.0, "mean_absolute_difference_as_percent_of_the_mean_size": null, "mean_absolute_difference_in_changes_between_members_as_percent_of_their_mean_size": null}, "LAK against r²SCAN": {"on_each_member's_sign": {"agree": 1, "disagree": 0, "too_close_to_tell": 2}, "on_each_pair's_order": {"agree": 0, "disagree": 0, "too_close_to_tell": 3}, "mean_difference": 0.333, "mean_absolute_difference_as_percent_of_the_mean_size": null, "mean_absolute_difference_in_changes_between_members_as_percent_of_their_mean_size": null}}}, {"quantity": "the rise of the vertical absorption edge with holes, at the undoped lattice, in eV", "methods_and_checks": ["Plane-wave PAW calculations in VASP 6.6.1 (our patched build) of ordered supercells with the undoped lattice, on r²SCAN's structures (with rVV10 in a layered host), with no spin–orbit coupling. Our own script unfolds their bands onto the host's. None of these functionals has the carriers' dynamical screening, which narrows a real doped crystal's gap, and only the hybrid has part of their exchange. The rise of the absorption edge, or of the Fermi level over the valence edge, missed our check: for 10 donors in oxides and GaN, HSE06's was always above the measured one, by a median of 0.24 eV, or 82%, and the meta-GGAs' by 0.23 to 0.29 eV. It had the right order in 39 of the 41 pairs of one lab's samples that differ by over 0.05 eV."], "members": [{"member": "Li", "r²SCAN": 0.302, "TASK": 0.284, "LAK": 0.29}, {"member": "Na", "r²SCAN": 0.256, "TASK": 0.233, "LAK": 0.244}, {"member": "Cu", "note": "In TASK it mixes so much with the band that its mass is rough.", "r²SCAN": 0.154, "TASK": 0.082, "LAK": 0.137}], "agreement": {"margin": 0.03, "all methods": {"on_each_member's_sign": {"agree": 3, "disagree": 0}, "on_each_pair's_order": {"agree": 3, "disagree": 0}}, "TASK against r²SCAN": {"on_each_member's_sign": {"agree": 3, "disagree": 0}, "on_each_pair's_order": {"agree": 3, "disagree": 0}, "mean_difference": -0.0377, "mean_absolute_difference_as_percent_of_the_mean_size": 15.9, "mean_absolute_difference_in_changes_between_members_as_percent_of_their_mean_size": 36.5}, "LAK against r²SCAN": {"on_each_member's_sign": {"agree": 3, "disagree": 0}, "on_each_pair's_order": {"agree": 3, "disagree": 0}, "mean_difference": -0.0137, "mean_absolute_difference_as_percent_of_the_mean_size": 5.8, "mean_absolute_difference_in_changes_between_members_as_percent_of_their_mean_size": 3.4}}}, {"quantity": "the lattice's mean linear strain over the dopants' density, in Å³", "methods_and_checks": [{"for": ["Li", "Na", "Cu", "Ga", "In"], "about": "r²SCAN in VASP 6.6.1 (our patched build): the stress of an ordered supercell, relaxed at the undoped lattice, over the host's stiffness. Against measured lattices, for 17 dopants in Si, Ge, diamond, GaAs, GaSb and two oxides, the median error in the strain over the dopants' density was 0.25 Å³, or 9%, with every sign right, which passed our check. In those oxides, Nb's in SrTiO₃ was 1% too large, and Sn's in In₂O₃ 37% too small. It has no layered host."}, {"for": ["Al"], "about": "r²SCAN in VASP 6.6.1 (our patched build): the stress of an ordered supercell, relaxed at the undoped lattice, over the host's stiffness. Against measured lattices, for 17 dopants in Si, Ge, diamond, GaAs, GaSb and two oxides, the median error in the strain over the dopants' density was 0.25 Å³, or 9%, with every sign right, which passed our check. In those oxides, Nb's in SrTiO₃ was 1% too large, and Sn's in In₂O₃ 37% too small. It has no layered host. "}], "members": [{"member": "Li", "r²SCAN": -0.4}, {"member": "Na", "r²SCAN": 4.91}, {"member": "Al", "r²SCAN": 4.33}, {"member": "Cu", "note": "In TASK it mixes so much with the band that its mass is rough.", "r²SCAN": -2.97}, {"member": "Ga", "note": "In r²SCAN, TASK and LAK it has a moment. In r²SCAN its carriers are neither clearly free nor clearly bound. In r²SCAN, TASK and LAK a band edge isn't well defined.", "r²SCAN": 3.81}, {"member": "In", "note": "In r²SCAN, TASK and LAK it has a moment. In r²SCAN its carriers are neither clearly free nor clearly bound. In r²SCAN, TASK and LAK a band edge isn't well defined.", "r²SCAN": 7.48}]}, {"quantity": "the scattering potential for holes, in eV Å³", "methods_and_checks": ["Plane-wave PAW calculations in VASP 6.6.1 (our patched build) of ordered supercells with the undoped lattice, on r²SCAN's structures (with rVV10 in a layered host), with no spin–orbit coupling. Our own script unfolds their bands onto the host's. The array folds host states near the valence edge onto each other, and the dopant's self-consistent potential mixes them. The scattering potential is the root-mean-square matrix element between those that first become nearly level, about 0.21 eV from the edge and 0.52 Å⁻¹ apart, times the cell's volume. Where a second band is nearly level at the same wavevector, the mean includes the element with it too, which may be zero by symmetry. In the Born approximation the rate of scattering between them goes as its square. It isn't a mobility, and says nothing of scattering between other states. It's left out where the dopant mixes them strongly with further levels. It hasn't been checked against measurements."], "members": [{"member": "Li", "r²SCAN": 28.0, "TASK": 29.0, "LAK": 26.0}, {"member": "Na", "r²SCAN": 63.0, "TASK": 64.0, "LAK": 62.0}, {"member": "Cu", "note": "In TASK it mixes so much with the band that its mass is rough.", "r²SCAN": 110.0, "TASK": 130.0, "LAK": 120.0}], "agreement": {"margin": 10.0, "all methods": {"on_each_member's_sign": {"agree": 3, "disagree": 0}, "on_each_pair's_order": {"agree": 3, "disagree": 0}}, "TASK against r²SCAN": {"on_each_member's_sign": {"agree": 3, "disagree": 0}, "on_each_pair's_order": {"agree": 3, "disagree": 0}, "mean_difference": 7.33, "mean_absolute_difference_as_percent_of_the_mean_size": 10.9, "mean_absolute_difference_in_changes_between_members_as_percent_of_their_mean_size": 23.2}, "LAK against r²SCAN": {"on_each_member's_sign": {"agree": 3, "disagree": 0}, "on_each_pair's_order": {"agree": 3, "disagree": 0}, "mean_difference": 2.33, "mean_absolute_difference_as_percent_of_the_mean_size": 6.5, "mean_absolute_difference_in_changes_between_members_as_percent_of_their_mean_size": 14.6}}}, {"quantity": "the gap between the cell's own filled and empty bands, at the undoped lattice, in eV", "methods_and_checks": ["Plane-wave PAW calculations in VASP 6.6.1 (our patched build) of ordered supercells with the undoped lattice, on r²SCAN's structures (with rVV10 in a layered host), with no spin–orbit coupling. Our own script unfolds their bands onto the host's. It's over the k-points that were run, and counts the dopant's own bands. It's negative where they overlap, and isn't given where the carriers are clearly free or a band is partly filled."], "members": [{"member": "Cu", "note": "In TASK it mixes so much with the band that its mass is rough."}, {"member": "Ga", "note": "In r²SCAN, TASK and LAK it has a moment. In r²SCAN its carriers are neither clearly free nor clearly bound. In r²SCAN, TASK and LAK a band edge isn't well defined.", "r²SCAN": -0.095, "TASK": 0.248, "LAK": 0.142}, {"member": "In", "note": "In r²SCAN, TASK and LAK it has a moment. In r²SCAN its carriers are neither clearly free nor clearly bound. In r²SCAN, TASK and LAK a band edge isn't well defined.", "r²SCAN": -0.144, "TASK": 0.275, "LAK": 0.147}], "agreement": {"margin": 0.01, "all methods": {"on_each_member's_sign": {"agree": 0, "disagree": 2}, "on_each_pair's_order": {"agree": 0, "disagree": 1}}, "TASK against r²SCAN": {"on_each_member's_sign": {"agree": 0, "disagree": 2}, "on_each_pair's_order": {"agree": 0, "disagree": 1}, "mean_difference": 0.381, "mean_absolute_difference_as_percent_of_the_mean_size": 318.8, "mean_absolute_difference_in_changes_between_members_as_percent_of_their_mean_size": 155.1}, "LAK against r²SCAN": {"on_each_member's_sign": {"agree": 0, "disagree": 2}, "on_each_pair's_order": {"agree": 0, "disagree": 0, "too_close_to_tell": 1}, "mean_difference": 0.264, "mean_absolute_difference_as_percent_of_the_mean_size": 220.9, "mean_absolute_difference_in_changes_between_members_as_percent_of_their_mean_size": 110.2}}}]}